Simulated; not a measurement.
{"formula": "CaLaPt2Si2", "space_group": "P-3m1", "property": "plasma frequency and Fermi velocity", "method": {"name": "r²SCAN", "program": "The DFT code and BoltzTraP2 26.3.1", "known_error": "In our tests on 28 metals, its plasma frequencies missed the measured ones by 13% in the median and were mostly too high, most of all in the magnets Fe and FeSn, at 1.7 and 2.6 times the measured."}, "notes": ["BoltzTraP2 interpolated the bands from 198 irreducible k-points. The sums over the Fermi surface are at 300 K, without spin–orbit coupling. The plasma frequency is Drude's, unscreened. All electrons are taken to have one mean free path λ, which isn't calculated. Correlations that make electrons heavier are left out."], "values": {"plasma_frequency_eV": 4.69, "rms_fermi_velocity_1e5_m_per_s": 4.73, "resistivity_times_mean_free_path_1e-16_ohm_m2": 13.3, "lowest_plasma_frequency_eV": 1.99, "highest_plasma_frequency_eV": 5.57, "resistivity_times_mean_free_path_along_best_axis_1e-16_ohm_m2": 10.1, "resistivity_times_mean_free_path_along_worst_axis_1e-16_ohm_m2": 37.3}, "structure": {"cell": {"a": 4.144, "c": 8.756}, "sites": [["Ca", "1a", 0, 0, 0], ["La", "1b", 0, 0, 0.5], ["Pt", "2d", "1/3", "2/3", 0.2451], ["Si", "2d", "1/3", "2/3", 0.7544]], "relaxed_in": "r²SCAN", "starting_structure": "a calculated one from the Alexandria database"}, "ground_state": {"method": "r²SCAN", "program": "dft", "energy_above_hull_meV_per_atom": 56, "magnetic_order": "none"}, "notes_on_the_results": {"notes": ["The plasma frequency is 5.57 eV in the ab plane and 1.99 along c, with a root mean square of 4.69. On their own k-mesh, these sums have 0.82 states per eV and atom at the Fermi level.", "The resistivity times λ is 10.1 × 10⁻¹⁶ Ω m² in the ab plane and 37.3 along c, with a harmonic mean of 13.3."]}, "run_times": {"this_property": ["r²SCAN single point with band energies, 2 runs (6 atoms, 450 k-points): 9 s (bands at 69 k-points) and 14 s (bands at 198 k-points) on 4 vCPUs (AMD EPYC).", "r²SCAN single point with band energies (6 atoms, 450 k-points, bands at 320 k-points): 14 s on 16 vCPUs (Intel Xeon).", "BoltzTraP2, band interpolation and Boltzmann transport, 2 runs (6 atoms, 5 bands): 7 s (69 irreducible k-points) and 8 s (198 irreducible k-points) on 4 vCPUs (Intel Xeon).", "Together these used 6.3 vCPU-minutes."]}}